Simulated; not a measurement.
{"fragment": "Ir(C2H4)(acac)", "formula": "IrC7H11O2", "abbreviations": {"acac": "acetylacetonate, C5H7O2"}, "face": "Ir(111)", "about": "Part of a network of reactions for the thermal atomic layer deposition of Ir on itself. The slab was cut from the crystal at rev-vdW-DF2's lattice (a = 3.859 Å), and is 11.1 Å thick, with its lowest 67% of atoms held. In rev-vdW-DF2's tests of this slab with Cl, CO and an adatom, a finer k-mesh than the energies' moved an energy of adsorption by up to 0.02 eV (1.0%), a wider cell (where the site was the same) by 0.05 eV (2.3%), and more held layers by 0.06 eV (2.9%), where the percentages are of those energies' mean size.", "method": "Plane-wave PAW DFT. rev-vdW-DF2 made the structures and vibrations, from starts that learned potentials proposed, and r²SCAN+rVV10, optB88-vdW and RPBE are single points on those structures. optB88-vdW is close kin to rev-vdW-DF2, so their agreement shows little, and RPBE has no dispersion, so it binds large fragments too weakly. A star marks what is adsorbed. Each fragment is alone in its cell on a clean face, where a film that grows is crowded and rough. Energies are electronic, with no zero-point energy unless they say so. The slab is Ir150, with its lowest 100 atoms held, in a cell of 1.61 nm² by 30 Å, with a dipole correction. Its k-mesh is 2×2 shifted for structures and 3×3 shifted for energies, which are extrapolated from a Gaussian smearing of 0.2 eV. Each energy had a search for lower electronic states. rev-vdW-DF2's also tested for a magnet, and the other methods have spin only where it found one. Free molecules and solids were relaxed in rev-vdW-DF2 too, in cells and meshes of their own, and each method has one cutoff for them and the slab. Atoms count as bonded within 1.22 times the sum of their covalent radii plus 0.1 Å, and hollows of different stacking aren't told apart. Wavenumbers are with the slab held still, so by the reduced mass the stretch of a bond to one of its atoms is too low, by up to about half where that atom is much the lighter.", "search": "The learned potential PET-MAD relaxed 112 starts, which were made by docking it at random sites. It then tried 96 changes to the lowest. Another learned potential relaxed 144 more starts. DFT relaxed 4 of the proposed structures.", "known_errors": ["Against 9 binding energies of H, O and small molecules on Ru, Rh and Ir, derived from measurements, the mean absolute error was 0.33 eV (29% of the mean size) in rev-vdW-DF2, 0.49 (43%) in r²SCAN+rVV10, 0.33 (29%) in optB88-vdW and 0.29 (25%) in RPBE. In rev-vdW-DF2, all of them were too strong. RPBE's error is mostly that of NH₃ and two alkanes, which it binds too weakly or not at all. In rev-vdW-DF2, 7 differences between them of over 0.2 eV (0.61 on average) were 25% off, and 100% had the right sign. So rev-vdW-DF2 missed our pass mark (0.2 eV and 25%, with differences under 50% off and 85% right in sign). Trends between faces are barely tested. No measured case had a halogen, a precursor or a large ligand, or was on Mo or a compound.", "In all 26 whole reactions that were checked against tabulated enthalpies (of metal halides, carbonyls and RuO₄), all four methods put the way from the gaseous precursor to the film too far uphill, by a mean 1.6 to 1.9 eV a molecule (47% to 57% of the mean size). Their spread doesn't show this error, and how it's shared among the steps is unknown.", "A random 75 early fragments were searched again, about three times as hard and from another seed. In rev-vdW-DF2 that found a state over 0.1 eV lower (3% of a mean formation energy) in 6 of them, by at most 0.8 eV. The larger ones among them had had about 50 to 65 starts on PET-MAD, where later ones have 112."], "first_starts_that_became_something_else_on_PET-MAD": {"IrH(CH3C(O)CC(CH3)O)(C2H4)*": 5, "IrH(CH2CH)(acac)*": 4, "Ir(CH2CH)(acac)* + H*": 1}, "formation_energy_eV": {"reaction": "Ir(solid) + 7 CH4(g) + 2 H2O(g) → Ir(C2H4)(acac)* + 10.5 H2(g)", "rev-vdW-DF2": 6.31, "r²SCAN+rVV10": 6.72, "optB88-vdW": 6.13, "RPBE": 9.34, "range": "3.21 eV, 45% of their mean size (0.59 eV without RPBE)", "signs": "agree"}, "in_rev-vdW-DF2": {"bonded": "Ir to 3 Ir; C to 1 Ir (×2); O to 1 Ir", "bonds_to_the_slab_Å": {"Ir1–Ir(s)": [2.44, 2.55, 2.69], "C12–Ir(s)": [2.18], "C14–Ir(s)": [2.15], "O21–Ir(s)": [2.11]}, "own_bonds_Å": {"Ir1–C2": 2.16, "Ir1–C5": 2.16, "C2–C5": 1.41, "C8–C12": 1.52, "Ir1–O13": 1.94, "C12–O13": 1.41, "C12–C14": 1.55, "C14–C16": 1.47, "C16–C17": 1.49, "C16–O21": 1.26}, "bader_charge_e": -0.1, "bader_charges_e": {"Ir1": 0.5, "C2": -0.09, "C5": -0.1, "C8": 0.02, "C12": 0.41, "O13": -0.92, "C14": -0.11, "C16": 0.83, "C17": 0.01, "O21": -1.06}, "work_function_eV": {"clean": 5.75, "with_it": 4.71}, "d_band_centre_of_the_bonded_atoms_when_clean_eV": -2.13, "largest_move_of_a_slab_atom_Å": 0.21, "wavenumbers_cm-1": "50 62 65 80 106 108 117 126 143 157 186 222 255 260 285 325 377 381 433 442 463 530 579 648 672 689 767 792 857 884 907 942 954 955 979 991 1011 1064 1073 1176 1182 1199 1301 1333 1336 1368 1399 1407 1412 1412 1476 1515 2797 2920 2940 2967 2995 3002 3012 3018 3061 3088 3109", "poses_and_their_eV_above_it_on_the_structures_mesh": [["Ir to 3 Ir; C to 1 Ir (×2); O to 1 Ir", 0.0], ["Ir to 3 Ir; C to 1 Ir; O to 1 Ir", 0.1], ["Ir to 3 Ir; C to 1 Ir; O to 1 Ir", 0.13], ["Ir to 3 Ir; C to 1 Ir (×2)", 0.38]], "structure_Å": "Ir1 0.00 0.00 2.00; C2 -0.72 -1.15 3.68; H3 -0.98 -0.44 4.47; H4 -1.52 -1.83 3.37; C5 0.63 -1.48 3.44; H6 0.91 -2.42 2.96; H7 1.43 -1.02 4.04; C8 1.30 3.31 2.82; H9 1.58 4.25 2.30; H10 1.13 3.57 3.88; H11 2.15 2.61 2.76; C12 0.03 2.68 2.26; O13 -0.27 1.58 3.09; C14 -1.10 3.73 2.20; H15 -0.83 4.64 2.77; C16 -2.36 3.16 2.70; C17 -2.97 3.69 3.96; H18 -3.89 3.15 4.20; H19 -3.19 4.76 3.82; H20 -2.24 3.61 4.78; O21 -2.93 2.19 2.13; Ir(s) -1.36 -0.49 0.03; Ir(s) 1.56 -0.47 0.04; Ir(s) 0.14 1.99 0.19; Ir(s) -1.27 4.29 0.13; Ir(s) -2.67 1.93 0.05"}, "run_times": ["a search for a fragment's poses with the learned potential PET-MAD (171 atoms): 2,432 s on 16 vCPUs (AMD EPYC).", "relaxations with a learned potential, and not DFT (171 atoms): 38 s on one shared H100.", "rev-vdW-DF2 relaxation of a slab, 5 runs (150 to 171 atoms): 177 to 1,383 s each on 16 vCPUs (AMD EPYC).", "a run of the DFT code that needed more memory, 3 runs (150 to 171 atoms): 260 to 429 s each on 16 vCPUs (AMD EPYC).", "rev-vdW-DF2 single point on a slab, with a search for lower electronic states, 3 runs (150 to 171 atoms): 962 to 1,194 s each on 32 vCPUs (AMD EPYC).", "r²SCAN+rVV10 single point on a slab, with a search for lower electronic states, 2 runs (150 to 171 atoms): 475 to 985 s each on 16 vCPUs (AMD EPYC).", "optB88-vdW single point on a slab, with a search for lower electronic states, 2 runs (150 to 171 atoms): 189 to 311 s each on 16 vCPUs (AMD EPYC).", "RPBE single point on a slab, with a search for lower electronic states, 2 runs (150 to 171 atoms): 123 to 274 s each on 16 vCPUs (AMD EPYC).", "rev-vdW-DF2 single point on a slab, with a search for lower electronic states (150 atoms): 111 s on 16 vCPUs (AMD EPYC).", "rev-vdW-DF2 force constants of an adsorbate by finite differences in the DFT code, 4 runs (171 atoms): 2,192 to 3,079 s each on 16 vCPUs (AMD EPYC)."]}